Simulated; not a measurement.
{"formula": "Fe3Rh4Al", "space_group": "Pmmm", "property": "orbital make-up of the electronic states", "method": {"name": "r²SCAN, with Löwdin's projections of the states", "program": "our DFT code", "known_error": "In our tests on 61 crystals, our DFT code and VASP agreed within 0.05 eV on a centre and 1 point on a share nine times in ten, but another choice of orbitals often changes a share by 10 to 60% of itself, and typically moves a centre by 0.1 eV, or by 0.3 for an early metal's d and 0.7 for a metal's p."}, "notes": ["Our DFT code projects the states on free atoms' orbitals, made orthogonal by Löwdin's method, and our own script averages over energy, so counts and shares are approximate.", "A shell's centre is the mean energy of the middle 80% of its filled states, over all its element's atoms, and its marks are the means around their 10% and 90% points. Its count includes its share of the bonds, so a formally empty shell has one too.", "Energies are from the Fermi level, and states are counted down to −12 eV, or −17 for Al 3p. A shell may have gaps between its marks, so its centre is a mean and needn't be a level. Weight in a distant band can pull a mark far out, and the centre too.", "Densities of states are of both spins, and are converged to about 5%, except beside narrow peaks and in dips. Those at the Fermi level are averaged over about 0.1 eV, so beside a steep edge they take in its tail.", "The rest of the states lies in shells that aren't named, such as most elements' outer s, or in no orbital, as between the atoms. Most metals' empty p shells aren't projected on, so their neighbours' counts and shares take in part of that weight.", "The remaining notes are on the crystal's structure and ground state.", "r²SCAN puts the magnetic metals Cr, Fe and Co too low in energy beside many of their compounds, so one that has been made can seem unstable, most of all where that element is among its competing phases.", "r²SCAN can give a metal moments that are too large, or that the real one lacks, and can choose the wrong order."], "caution": "The crystal's structure or ground state is in some doubt; see the notes after the results.", "structure": {"cell": {"a": 2.971, "b": 4.23, "c": 8.492}, "sites": [["Fe", "1a", 0, 0, 0], ["Fe", "2r", 0, 0.5, 0.2491], ["Rh", "1f", 0.5, 0.5, 0], ["Rh", "1h", 0.5, 0.5, 0.5], ["Rh", "2s", 0.5, 0, 0.252], ["Al", "1c", 0, 0, 0.5]], "relaxed_in": "r²SCAN", "starting_structure": "a calculated one from the Alexandria database"}, "values": {"filled_shells": {"Fe 3d": {"electrons_per_atom": 6.4, "centre_eV": -4.07, "lower_mark_eV": -5.9, "upper_mark_eV": -1.6}, "Rh 4d": {"electrons_per_atom": 8.4, "centre_eV": -3.38, "lower_mark_eV": -5.7, "upper_mark_eV": -1.6}, "Al 3p": {"electrons_per_atom": 2.3, "centre_eV": -4.4, "lower_mark_eV": -7.2, "upper_mark_eV": -1.4}}, "states_at_the_fermi_level_per_eV_per_atom": 0.61, "mean_states_per_eV_per_atom_in_ranges_from_the_fermi_level": {"−1.5 to 0 eV": 0.45, "−0.3 to 0 eV": 0.4, "0 to 0.3 eV": 0.91, "0 to 1.5 eV": 1.12}, "shares_at_the_fermi_level_percent": {"Fe 3d": 71, "Rh 4d": 20, "Al 3p": 2, "the rest": 7}, "states_at_the_fermi_level_per_eV_per_atom_of_its_element": {"Fe 3d": 1.15, "Rh 4d": 0.24, "Al 3p": 0.11}}, "ground_state": {"method": "r²SCAN", "program": "our DFT code", "energy_above_hull_meV_per_atom": 14, "magnetic_order": "ferromagnetic"}, "notes_on_the_results": {"notes": ["Within 1.5 eV of the Fermi level the density of states, per eV and atom and averaged over about 0.1 eV, is highest (1.27) at +0.45 eV. Within 1.5 eV of the Fermi level it is lowest (0.13) at −0.55 eV.", "The remaining notes are on the crystal's structure and ground state.", "The ground state leaves out spin–orbit coupling, which is strong on Rh, and can change or remove the moments, and with them the order and any gap."]}, "run_times": {"this_property": ["Our DFT code, r²SCAN single point with density of states (8 atoms, 540 k-points, 2,816-point k-mesh for the density of states, spin-polarised): 60 s on 16 vCPUs (AMD EPYC)."]}}